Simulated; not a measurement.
{"formula": "BaFeSn2F8", "space_group": "P-1", "property": "infrared spectrum", "method": {"name": "r²SCAN+U (U = 2.5 eV on Fe), from the harmonic vibrations at Γ and the Born charges, with those charges from Berry phases, and with the electronic permittivity in HSE06", "program": "dft", "known_error": "In our tests of r²SCAN on 200 measured infrared and Raman lines of 41 crystals, half of the frequencies were within 1.6% and nine in ten within 7%, soft ones worst, but no intensity was compared with a measurement; none of those tests was on a magnet."}, "notes": ["In our tests HSE06's electronic permittivity was 5% below the measured one in MnO, and 7 to 25% below PBEsol+U's in four oxides.", "By symmetry, the optical modes are 15Ag, seen in Raman spectra alone; and 18Au, seen in infrared spectra alone.", "Only a few kinds of bond are examined in naming a mode's motion, so it may also stretch others.", "The lines are at their harmonic, transverse frequencies. Stability away from Γ wasn't calculated. Intensities are areas, averaged over directions and for a mole of the formula as it's written. A relative one has the largest as 100, and is null where symmetry forbids the line. Only the main shares of the kinetic energy are given.", "The values leave out spin–orbit coupling.", "The remaining notes are on the crystal's structure and ground state.", "In our tests on five chlorides and bromides, the gap in r²SCAN with a U was up to 1.5 eV too narrow. We have tested no fluoride, whose gap may be several eV too narrow.", "r²SCAN+U can choose the wrong magnetic order, or give one to a crystal that really has none."], "caution": "Some of these results are doubtful; see the notes after them.", "structure": {"cell": {"a": 4.797, "b": 5.232, "c": 7.884, "alpha": 90.58, "beta": 98.59, "gamma": 89.96}, "sites": [["Ba", "1a", 0, 0, 0], ["Fe", "1b", 0, 0, 0.5], ["Sn", "2i", 0.4357, 0.5241, 0.2642], ["F", "2i", 0.1882, 0.2357, 0.7153], ["F", "2i", 0.186, 0.1522, 0.3196], ["F", "2i", 0.3034, 0.6743, 0.5466], ["F", "2i", 0.435, 0.7513, 0.9097]], "relaxed_in": "r²SCAN+U (U = 2.5 eV on Fe)", "starting_structure": "a calculated one from the Alexandria database"}, "values": {"infrared_active_lines": 18, "strongest_line_cm-1": 325, "its_intensity_km_per_mol": 514, "total_intensity_km_per_mol": 3872, "highest_polar_longitudinal_frequency_cm-1": 529, "lines": [{"frequency_cm-1": 59, "symmetry": "Ag", "relative_intensity": null, "raman_active": true, "kinetic_energy": "F 95%"}, {"frequency_cm-1": 61, "symmetry": "Au", "relative_intensity": 14, "raman_active": false, "kinetic_energy": "Ba 69%, F 19%"}, {"frequency_cm-1": 72, "symmetry": "Au", "relative_intensity": 3, "raman_active": false, "kinetic_energy": "F 72%"}, {"frequency_cm-1": 77, "symmetry": "Ag", "relative_intensity": null, "raman_active": true, "kinetic_energy": "Sn 70%, F 30%"}, {"frequency_cm-1": 88, "symmetry": "Au", "relative_intensity": 18, "raman_active": false, "kinetic_energy": "F 49%, Ba 36%"}, {"frequency_cm-1": 89, "symmetry": "Au", "relative_intensity": 22, "raman_active": false, "kinetic_energy": "F 40%, Ba 39%"}, {"frequency_cm-1": 96, "symmetry": "Ag", "relative_intensity": null, "raman_active": true, "kinetic_energy": "Sn 72%, F 28%"}, {"frequency_cm-1": 115, "symmetry": "Au", "relative_intensity": 41, "raman_active": false, "kinetic_energy": "F 39%, Ba 28%, Sn 27%"}, {"frequency_cm-1": 118, "symmetry": "Ag", "relative_intensity": null, "raman_active": true, "kinetic_energy": "F 80%, Sn 20%"}, {"frequency_cm-1": 139, "symmetry": "Ag", "relative_intensity": null, "raman_active": true, "kinetic_energy": "F 90%"}, {"frequency_cm-1": 140, "symmetry": "Au", "relative_intensity": 30, "raman_active": false, "kinetic_energy": "F 61%, Fe 20%"}, {"frequency_cm-1": 142, "symmetry": "Au", "relative_intensity": 6, "raman_active": false, "kinetic_energy": "F 58%, Fe 30%"}, {"frequency_cm-1": 154, "symmetry": "Ag", "relative_intensity": null, "raman_active": true, "kinetic_energy": "F 61%, Sn 39%"}, {"frequency_cm-1": 157, "symmetry": "Au", "relative_intensity": 60, "raman_active": false, "kinetic_energy": "Fe 49%, F 41%", "motion": "stretches Fe–F"}, {"frequency_cm-1": 163, "symmetry": "Ag", "relative_intensity": null, "raman_active": true, "kinetic_energy": "F 67%, Sn 33%"}, {"frequency_cm-1": 167, "symmetry": "Au", "relative_intensity": 97, "raman_active": false, "kinetic_energy": "F 66%, Sn 22%"}, {"frequency_cm-1": 184, "symmetry": "Au", "relative_intensity": 14, "raman_active": false, "kinetic_energy": "F 44%, Fe 33%, Sn 20%"}, {"frequency_cm-1": 189, "symmetry": "Ag", "relative_intensity": null, "raman_active": true, "kinetic_energy": "F 80%, Sn 20%"}, {"frequency_cm-1": 195, "symmetry": "Au", "relative_intensity": 39, "raman_active": false, "kinetic_energy": "F 79%"}, {"frequency_cm-1": 209, "symmetry": "Au", "relative_intensity": 2, "raman_active": false, "kinetic_energy": "F 57%, Fe 27%"}, {"frequency_cm-1": 217, "symmetry": "Ag", "relative_intensity": null, "raman_active": true, "kinetic_energy": "F 90%"}, {"frequency_cm-1": 241, "symmetry": "Ag", "relative_intensity": null, "raman_active": true, "kinetic_energy": "F 99%"}, {"frequency_cm-1": 245, "symmetry": "Au", "relative_intensity": 15, "raman_active": false, "kinetic_energy": "F 96%"}, {"frequency_cm-1": 252, "symmetry": "Au", "relative_intensity": 68, "raman_active": false, "kinetic_energy": "F 64%, Fe 29%", "motion": "stretches Fe–F"}, {"frequency_cm-1": 253, "symmetry": "Ag", "relative_intensity": null, "raman_active": true, "kinetic_energy": "F 98%"}, {"frequency_cm-1": 295, "symmetry": "Ag", "relative_intensity": null, "raman_active": true, "kinetic_energy": "F 98%", "motion": "stretches Sn–F"}, {"frequency_cm-1": 322, "symmetry": "Au", "relative_intensity": 64, "raman_active": false, "kinetic_energy": "F 88%", "motion": "stretches Sn–F"}, {"frequency_cm-1": 325, "symmetry": "Au", "relative_intensity": 100, "raman_active": false, "kinetic_energy": "F 94%", "motion": "stretches Sn–F"}, {"frequency_cm-1": 363, "symmetry": "Ag", "relative_intensity": null, "raman_active": true, "kinetic_energy": "F 94%", "motion": "stretches Sn–F and Fe–F"}, {"frequency_cm-1": 383, "symmetry": "Ag", "relative_intensity": null, "raman_active": true, "kinetic_energy": "F 93%", "motion": "stretches Sn–F"}, {"frequency_cm-1": 409, "symmetry": "Au", "relative_intensity": 69, "raman_active": false, "kinetic_energy": "F 80%", "motion": "stretches Sn–F and Fe–F"}, {"frequency_cm-1": 465, "symmetry": "Ag", "relative_intensity": null, "raman_active": true, "kinetic_energy": "F 95%", "motion": "stretches Sn–F and Fe–F"}, {"frequency_cm-1": 468, "symmetry": "Au", "relative_intensity": 92, "raman_active": false, "kinetic_energy": "F 74%, Fe 22%", "motion": "stretches Fe–F and Sn–F"}]}, "ground_state": {"method": "r²SCAN+U", "program": "dft", "energy_above_hull_meV_per_atom": 80, "magnetic_order": "ferromagnetic", "kind_of_order_is_decided_in_this_method": false}, "notes_on_the_results": {"notes": ["The second strongest line, at 167 cm⁻¹, is 97% as strong as the strongest, so a small error could make them change places.", "The Born charges, as means over directions and each element's atoms, are 2.79 for Ba, 2.49 for Fe, 2.89 for Sn and −1.38 for F. A line's dipole needn't follow from the mean Born charges, since their principal values run from −2.41 to −0.54 for F.", "The remaining notes are on the crystal's structure and ground state.", "The magnetic order is undecided, since the lowest states are too close to rank with confidence.", "The gap depends on the order: in r²SCAN+U and on the same k-points, another state, with opposed spins and no net moment, has a gap that is 0.07 eV wider."]}, "run_times": {"this_property": ["r²SCAN+U finite-difference Γ-point phonons with their ground state (12 atoms, 80 k-points, spin-polarised): 7.5 min on 16 vCPUs (Intel Xeon).", "r²SCAN+U single point with Berry-phase polarisation, 37 runs (12 atoms, 144 k-points, spin-polarised): 11 to 92 s each on 16 vCPUs, summing to 20 min.", "HSE06 single point (12 atoms, 24 k-points, spin-polarised): 2.8 min on 16 vCPUs (AMD EPYC).", "HSE06 DFPT permittivity and Born charges with their ground state (12 atoms, 24 k-points, further k-points of its own for the field's response, spin-polarised): 12 min on 16 vCPUs (Intel Xeon).", "Together these used 11 vCPU-hours."]}}